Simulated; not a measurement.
{"formula": "C7H5F2NO2", "space_group": "P2_12_12_1", "property": "refractive index and optical absorption", "method": {"name": "r²SCAN+rVV10 by independent particles, moved to HSE06's gap, without excitons, local fields, phonons or spin–orbit coupling", "program": "dft", "known_error": "In our tests on three crystals of molecules or rare-gas atoms the refractive index was 6 to 9% too high, partly because their relaxed cells are denser than the measured ones."}, "notes": ["The onsets rest on HSE06's gap, which is too narrow in such crystals, and leave out excitons, which lower a real edge and so take back much of that error, or reverse it. In our two tests, that gap lay 0.3 and 0.4 eV above the measured edge of absorption.", "Coordinates of k are in the reciprocal axes of the conventional cell.", "The remaining notes are on the crystal's structure and ground state.", "In a crystal of molecules, the gap in r²SCAN+rVV10 was typically 35 to 45% narrower than by G₀W₀ in our tests."], "caution": "The crystal's structure or ground state is in some doubt; see the notes after the results.", "structure": {"cell": {"a": 5.053, "b": 5.439, "c": 23.953}, "sites": [["C", "4a", 0.0328, 0.1201, 0.1493], ["C", "4a", -0.0244, 0.4509, 0.3936], ["C", "4a", 0.1388, 0.7319, 0.8499], ["C", "4a", 0.1512, 0.6136, 0.3079], ["C", "4a", 0.1523, 0.5627, 0.8068], ["C", "4a", 0.1759, 0.2739, 0.3931], ["C", "4a", 0.2083, 0.1019, 0.4406], ["H", "4a", -0.044, 0.7401, 0.5148], ["H", "4a", -0.0164, 0.8689, 0.8505], ["H", "4a", 0.0124, 0.5641, 0.7725], ["H", "4a", 0.1674, 0.9659, 0.0728], ["H", "4a", 0.2001, 0.5738, 0.0473], ["O", "4a", 0.0683, 0.9617, 0.9574], ["O", "4a", 0.0017, 0.9183, 0.5166], ["N", "4a", -0.0141, 0.0199, 0.4641], ["F", "4a", 0.1338, 0.7812, 0.267], ["F", "4a", 0.2188, 0.2963, 0.15]], "relaxed_in": "r²SCAN+rVV10", "starting_structure": "a measured one from the Crystallography Open Database"}, "values": {"refractive_index_at_long_wavelengths": 1.73, "electronic_permittivity": 3.0, "refractive_index_at_589_nm": 1.78, "refractive_index_at_589_nm_by_polarisation": {"along a": 1.78, "along b": 1.75, "along c": 1.8}, "birefringence_at_long_wavelengths": 0.046, "birefringence_at_589_nm": 0.053, "abbe_number": 23, "onset_of_direct_absorption_at_1_per_μm_eV": 4.92, "onset_above_band_gap_eV": 0.06, "onset_of_direct_absorption_at_10_per_μm_eV": 4.92, "direct_absorption_at_589_nm_per_μm": 0, "efficiency_of_an_ideal_solar_cell_0.5_μm_thick_by_direct_absorption_percent": 0.0}, "ground_state": {"method": "r²SCAN+rVV10", "program": "dft", "energy_above_hull_meV_per_atom": 380, "magnetic_order": "none"}, "notes_on_the_results": {"notes": ["Every transition is moved up by 0.92 eV, which makes the least direct gap 4.92 eV, as in HSE06. The band gap in HSE06 is 4.86 eV, and without phonons nothing is absorbed between the two.", "The transition across r²SCAN+rVV10's least direct gap, at a point near k = (0.45, 0.47, 0.09), is allowed: its Kane energy 2|p|²/m is 1.26 eV, as a mean over polarisations (0.23 along a, 1.7 along b and 1.9 along c). Several states lie at each end, and the Kane energy is summed over those at one end.", "Up to 12 eV, the mean ε₂, smoothed by 0.1 eV, has peaks of 4.9 at 5.1 eV, 4.3 at 5.7 eV and 1.6 at 7.7 eV.", "The remaining notes are on the crystal's structure and ground state.", "The crystal's relaxation moved far from the starting structure.", "Its volume ends 10% smaller and its cell's c ends 9% shorter than in the measured structure from which it began. The calculation leaves out thermal and zero-point expansion."]}, "run_times": {"this_property": ["HSE06 single point with band energies (68 atoms, 12 k-points, bands at 8 k-points): 64 s on 32 vCPUs (Intel Xeon).", "r²SCAN+rVV10 single point with independent-particle optics (68 atoms, 30 k-points, 289 bands, k·p interpolation between the k-points): 44 s on 16 vCPUs (AMD EPYC).", "r²SCAN+rVV10 single point with independent-particle optics (68 atoms, 30 k-points, 1 k-point for the optics, 102 empty bands): 54 s on 16 vCPUs (AMD EPYC).", "Together these used 60 vCPU-minutes."]}}